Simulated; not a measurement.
{"formula": "MgRuSn", "space_group": "Imma", "property": "relaxed structure and formation energy", "method": {"name": "r²SCAN", "program": "dft", "known_error": "On alloys and other crystals with few anions or none in our tests, it missed measured formation enthalpies by 0.05 eV per atom and volumes by 1.5% on average. Its competing phases and elements may have used any of our builds. Put on one zero, their energies agreed within 0.13 meV per atom in nine of ten, but about one magnetic run in fifty ended in another state."}, "notes": ["A learned potential took the relaxation's first steps, and DFT finished it. No distortion of lower symmetry was looked for, except any that an order of spins or orbitals brings, so the crystal may be unstable against one.", "The values with spin–orbit coupling rest on a further run, with no atom moved. All the others leave it out.", "The hull is built from a list of measured and predicted phases of these elements, in the same method. Most of those were relaxed by a learned potential and then loosely by DFT, which in a few left the potential's cell as it was.", "In our tests the cohesive energies of 22 transition metals missed by 0.4 eV per atom on average, and a compound carries its elements' errors in proportion.", "The states at the Fermi level are averaged over about 0.1 eV.", "The formation energy is relative to hcp Mg, hcp Ru and grey Sn.", "r²SCAN puts grey tin, the reference for Sn, about 0.1 eV per atom too far below white tin, the metal (against the real difference in Mehl et al., arXiv:2010.07168). So a metal's formation energy can be about 0.1 eV too high for each Sn atom, as our fit to measured intermetallics also finds, with a wide scatter. That changes its energy above the hull only where elemental Sn is a competing phase."], "structure": {"cell": {"a": 6.001, "b": 6.418, "c": 6.271}, "sites": [["Mg", "4a", 0, 0, 0], ["Ru", "4c", 0.25, 0.25, 0.25], ["Sn", "4b", 0, 0, 0.5]], "relaxed_in": "r²SCAN", "before_relaxation": {"source": "a calculated one from the Alexandria database", "space_group": "Imma", "cell": {"a": 6.053, "b": 6.46, "c": 6.316}, "sites": [["Mg", "4a", 0, 0, 0], ["Ru", "4c", 0.25, 0.25, 0.25], ["Sn", "4b", 0, 0, 0.5]]}}, "values": {"formation_energy_eV_per_atom": -0.161, "energy_above_hull_meV_per_atom": 55, "cohesive_energy_eV_per_atom": 3.92, "band_gap_eV": 0.0, "states_at_fermi_level_per_eV_per_atom": 0.41, "unenhanced_sommerfeld_coefficient_mJ_per_K2_per_mol_of_atoms": 0.96, "density_g_per_cm3": 6.71, "volume_Å3_per_atom": 20.13, "magnetic_order": "none", "formation_energy_with_spin_orbit_eV_per_atom": -0.16, "band_gap_with_spin_orbit_eV": 0.0, "states_at_fermi_level_with_spin_orbit_per_eV_per_atom": 0.41, "dimensions_of_bonding": 3, "is_polar": false, "nearest_neighbours_Å": {"Mg–Ru": 2.7, "Ru–Sn": 2.7}, "neighbours": {"Mg": "4 Ru at 2.70 Å, 4 Sn (2 at 3.00 and 2 at 3.14 Å) and 2 Mg at 3.21 Å", "Ru": "4 Mg at 2.70 Å, 4 Sn at 2.70 Å and 2 Ru at 3.00 Å", "Sn": "4 Ru at 2.70 Å, 4 Mg (2 at 3.00 and 2 at 3.14 Å) and 2 Sn at 3.21 Å"}, "lowest_mixture_of_other_formulas": [{"formula": "MgRu4Sn3", "space_group": "R-3m", "share_of_atoms": 0.606, "formation_energy_eV_per_atom": -0.169, "structure_is_from": "our own calculations"}, {"formula": "Mg2Sn", "space_group": "Fm-3m", "share_of_atoms": 0.318, "formation_energy_eV_per_atom": -0.26, "structure_is_from": "the Materials Project"}, {"formula": "Mg3Ru2", "space_group": "P4_132", "share_of_atoms": 0.076, "formation_energy_eV_per_atom": -0.138, "structure_is_from": "the Materials Project"}], "energy_above_that_mixture_meV_per_atom": 35}, "notes_on_the_results": {"notes": ["The crystal lies 55 meV per atom above another structure of this formula, one from OQMD in space group P4/nmm. That structure has a formation energy of −0.215 eV per atom and 19.9 Å³ per atom, and is listed with 6 atoms in its primitive cell. On its own mesh of k-points, that structure's gap is zero in r²SCAN.", "No lower state came from starting with parallel or opposed spins."]}, "run_times": {"relaxation_and_ground_state": ["The learned potential PET-MAD, first guess at the structure, which DFT may not use (6 atoms): 12 s on 4 vCPUs (AMD EPYC).", "r²SCAN single point, 9 runs: from 9 s (6 atoms, 72 k-points, spin-polarised) to 28 s (6 atoms, 9×9×9 k-mesh) on 4 vCPUs (Intel Xeon), summing to 2.6 min.", "r²SCAN single point, 2 runs (12 atoms, 128 k-points, spin-polarised, light settings): 9 to 11 s each on 16 vCPUs (Intel Xeon).", "r²SCAN relaxation (6 atoms, 288 k-points, 5 steps): 17 s on 4 vCPUs (Intel Xeon).", "r²SCAN relaxation (6 atoms, 9×9×9 k-mesh, 3 steps): 11 s on 16 vCPUs (Intel Xeon).", "r²SCAN single point with band energies (6 atoms, 432 k-points, bands at 280 k-points): 11 s on 16 vCPUs (Intel Xeon).", "r²SCAN single point with density of states (6 atoms, 192 k-points, 1,536-point k-mesh for the density of states): 17 s on 4 vCPUs (Intel Xeon).", "r²SCAN+SOC single point with density of states (6 atoms, 192 k-points, 1,536-point k-mesh for the density of states): 21 s on 16 vCPUs (Intel Xeon).", "Together these used 30 vCPU-minutes."]}}